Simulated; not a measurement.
{"formula": "Sn2Se3S", "space_group": "P-1", "property": "one free layer's structure and bands, and the energy to peel it off the crystal", "method": {"name": "r²SCAN+rVV10, with HSE06 for the gap that is marked so", "program": "dft", "known_error": "In our tests its exfoliation energies lay within the wide scatter of measurements for three crystals and 35% under the one measurement for a fourth, the gaps of 11 monolayers were on average a fifth narrower than tunnelling spectra give on a substrate (which itself narrows them), and the ionisation energies of three dichalcogenides were within 0.15 eV of the usual values on a substrate, so that with the narrow gaps their affinities came out 0.4 to 0.6 eV too large, while wide-gap BN's ionisation energy was 1.5 eV too small. Those tests were all without HSE06."}, "notes": ["The layer's other figures leave out spin–orbit coupling.", "The shortest contact between the crystal's layers is Se–Se.", "The layer was relaxed with about 14 Å of vacuum between its images, keeping its symmetry, and wasn't tested for distortions or unstable vibrations. Its cell is converged to about 0.3% by its stress, with any steps made between relaxations in fixed cells.", "The space group and the ground state are the bulk crystal's, as are the sizes of the errors in the later notes, though their warnings about the method hold for the layer too."], "caution": "Some of these results are doubtful; see the notes after them.", "values": {"exfoliation_energy_meV_per_Å2": 15.4, "exfoliation_energy_meV_per_atom": 64, "exfoliation_energy_from_a_better_stacking_meV_per_Å2": 16.7, "layer_band_gap_eV": 1.17, "layer_gap_is_direct": null, "layer_least_direct_gap_eV": 1.24, "layer_least_direct_gap_at": "Γ", "layer_band_gap_hse06_eV": 1.56, "layer_band_gap_with_spin_orbit_eV": 1.17, "layer_ionisation_energy_eV": 6.44, "layer_electron_affinity_eV": 5.27, "layer_magnetic_order": "none", "layer_thickness_between_outermost_nuclei_Å": 3.19, "layer_strain_when_freed_percent": -0.2, "layer_spacing_in_the_crystal_Å": 6.29, "shortest_contact_between_layers_Å": 3.79}, "structure": {"free_layer": {"layer_group_in_its_standard_setting": "c2/m11", "cell": {"a": 7.551, "b": 7.551, "gamma": 120.0}, "columns": ["element", "x", "y", "height_Å"], "atoms": [["Sn", 0.2509, 0.5019, -0.004], ["Sn", 0.2529, 0.0, 0.0], ["Sn", 0.7471, 0.0, 0.0], ["Sn", 0.7491, 0.4981, 0.004], ["Se", 0.4172, 0.3339, -1.593], ["Se", 0.9166, 0.3339, -1.593], ["Se", 0.9163, 0.8326, -1.581], ["Se", 0.0837, 0.1674, 1.581], ["Se", 0.0834, 0.6661, 1.593], ["Se", 0.5828, 0.6661, 1.593], ["S", 0.4165, 0.833, -1.428], ["S", 0.5835, 0.167, 1.428]], "relaxed_in": "r²SCAN+rVV10"}, "bulk_crystal": {"cell": {"a": 6.661, "b": 7.566, "c": 7.566, "alpha": 60.01, "beta": 73.25, "gamma": 89.72}, "sites": [["Sn", "2i", 0.0006, 0.0001, 0.2527], ["Sn", "2i", 0.001, 0.502, 0.7486], ["Se", "2i", 0.251, 0.8739, 0.9988], ["Se", "2i", 0.2525, 0.3744, 0.4983], ["Se", "2i", 0.2526, 0.3753, 0.9988], ["S", "2i", 0.2273, 0.8705, 0.5073]], "relaxed_in": "r²SCAN+rVV10", "starting_structure": "a calculated one from the Open Quantum Materials Database"}}, "ground_state": {"method": "r²SCAN+rVV10", "program": "dft", "energy_above_hull_meV_per_atom": 10, "magnetic_order": "none"}, "notes_on_the_results": {"notes": ["By an estimate from runs of rigid layers, the crystal would gain 1.3 meV/Å² by sliding its layers to another stacking.", "The layer's gap comes out indirect, with its valence top at a point 0.6 of the way from Γ to M and its conduction bottom at Γ, but by under 0.1 eV, too little for the method to settle.", "In HSE06, by the DFT code, at the same positions and without spin–orbit coupling, the layer's gap is 1.56 eV, direct or nearly so. The crystal's gap in HSE06 is 1.11 eV.", "In the DFT code's r²SCAN+rVV10, the layer's gap is 1.17 eV with spin–orbit coupling and 1.17 eV without.", "The remaining notes are on the crystal's structure and ground state.", "At its size, the gap in r²SCAN+rVV10 is typically 20 to 40% too narrow, by our tests, and can be under half the real one."]}, "run_times": {"this_property": ["r²SCAN+rVV10 single point, 9 runs (12 atoms, 96 k-points): 10 to 15 s each on 16 vCPUs (AMD EPYC), summing to 1.9 min.", "r²SCAN+rVV10 single point, 3 runs (12 atoms, cell with vacuum): from 13 s (9 k-points) to 24 s (16 k-points) on 4 vCPUs (AMD EPYC), summing to 52 s.", "r²SCAN+rVV10 relaxation in a fixed cell, 4 runs (12 atoms, 16 k-points, cell with vacuum, 4 steps): 10 to 16 s each on 16 vCPUs (AMD EPYC), summing to 51 s.", "r²SCAN+rVV10 single point with band energies, 6 runs (12 atoms, 9 k-points, cell with vacuum): from 8 s (bands at 13 k-points) to 24 s (bands at 34 k-points) on 16 vCPUs, summing to 1.8 min.", "HSE06 single point with band energies, 2 runs (12 atoms, bands at 4 k-points): 31 s (9 k-points, cell with vacuum) and 35 s (48 k-points) on 32 vCPUs (AMD EPYC).", "r²SCAN+rVV10+SOC single point with band energies (12 atoms, 9 k-points, bands at 11 k-points, cell with vacuum): 27 s on 16 vCPUs (AMD EPYC).", "Together these used 2.0 vCPU-hours."]}}